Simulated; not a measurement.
{"formula": "Bi3Al5O12", "space_group": "Ia-3d", "property": "point defect", "of": {"defect": "N on O's site"}, "method": {"name": "HSE06 supercell at one k-point, with the atoms held where r²SCAN left them after a search in PBEsol, and corrected for its size", "program": "VASP 6.6.1, with our DFT code for the band gap and the permittivities, and pydefect 0.10.1 for the correction", "known_error": "Only two deep acceptors' levels were checked, which were 0.06 and 0.13 eV deeper than measured; it binds localised holes less deeply than our study in r²SCAN, by up to 2 eV in the widest gaps."}, "notes": ["Charges from +1 to −1 were calculated, in a supercell of 80 atoms whose images lie 10.6 Å apart. There, at one mean-value k-point, away from Γ, VASP relaxed nine defect structures with PBEsol, and then, with r²SCAN, the best at each charge that the defect held. A relaxation stops, often at its first step in the second functional, once it is predicted to gain under 4 meV more in the first or 8 meV in the second, and that gain is counted. One that runs out of steps may have up to 50 meV left. The size correction (after Kumagai and Oba) uses a static permittivity of 35.", "Each charge's spin was chosen at a k-point that splits degenerate levels, and in PBEsol unless another came close there, so a higher one may be the true one. Only the nearest neighbours are listed, so longer bonds may be left out.", "In such a compound of Bi, HSE06's gap may be too wide as well as too narrow, and the levels' depths err with it.", "The remaining notes are on the crystal's structure and ground state.", "With spin–orbit coupling a gap in r²SCAN is usually too narrow, so it needn't be nearer the real one than the gap without."], "caution": "The crystal's structure or ground state is in some doubt; see the notes after the results.", "values": {"host_band_gap_eV": 4.36, "stable_charges": [1, 0, -1], "transition_levels": [{"charges": "+1/0", "above_valence_band_eV": 0.4, "below_conduction_band_eV": 3.96}, {"charges": "0/-1", "above_valence_band_eV": 0.93, "below_conduction_band_eV": 3.43}]}, "structure": {"cell": {"a": 12.269}, "sites": [["Bi", "24c", 0.125, 0, 0.25], ["Al", "16a", 0, 0, 0], ["Al", "24d", 0.375, 0, 0.25], ["O", "96h", 0.0343, 0.0464, 0.6468]], "relaxed_in": "r²SCAN", "starting_structure": "a calculated one from the Alexandria database"}, "ground_state": {"method": "r²SCAN", "program": "our DFT code", "energy_above_hull_meV_per_atom": 59, "magnetic_order": "none"}, "notes_on_the_results": {"notes": ["VASP then ran HSE06 on four of the defect's structures and on the perfect cell, with the atoms held. Those are the states that were stable in r²SCAN or might become so, and the hybrid hasn't tested any other charge. The valence-band top is the perfect cell's highest level, moved by r²SCAN's step from its k-point to the true top, and the gap of 4.4 eV is HSE06's by our DFT code. These values leave out spin–orbit coupling, which narrows the ground state's gap by 0.53 eV.", "As the Fermi level rises through the gap, the defect's charge goes from +1 to 0, then −1. (+1/0) lies 0.40 eV above the valence-band top and 3.96 eV below the conduction-band bottom. (0/−1) lies 0.93 eV above the valence-band top and 3.43 eV below the conduction-band bottom.", "Counting from the valence-band top, the study from r²SCAN's energies, in the same gap, has (0/−1) at 1.11 eV. That study's energy at a charge of 0 isn't plain r²SCAN's, whose self-interaction tends to spread a carrier. The trapped hole's energy is taken from its orbital, as calculated in the same structure without that carrier.", "At a charge of −1, it has 2 Al at 1.83 to 1.95 Å and 2 Bi at 2.27 Å, where O had 2 Al at 1.78 to 1.93 Å and 1 Bi at 2.40 Å. At a charge of 0, with one unpaired electron and 54% of the atoms' spin on one N, it has 2 Al at 1.88 to 2.00 Å and 2 Bi at 2.35 to 2.37 Å, where O had 2 Al at 1.78 to 1.93 Å and 2 Bi at 2.40 to 2.55 Å. At a charge of +1, with two unpaired electrons and 45% of the atoms' spin on one N, it has 2 Al at 1.90 to 2.02 Å and 2 Bi at 2.41 Å, where O had 2 Al at 1.78 to 1.93 Å and 2 Bi at 2.40 to 2.55 Å.", "With self-interaction taken out, the study in r²SCAN traps a hole 1.11 eV from the valence-band top, at a charge of 0. Methods can differ by half an eV or more on such a carrier, even on one structure.", "The remaining notes are on the crystal's structure and ground state.", "The ground state's band edges weren't searched for again with spin–orbit coupling, so its gap with that may be too wide.", "Without spin–orbit coupling, a wide gap in r²SCAN of an oxide of Bi is typically within about 10% of the measured edge of absorption."]}, "run_times": {"this_property": ["Our DFT code, r²SCAN single point (80 atoms, 3×3×3 k-mesh): 10 s on 16 vCPUs (AMD EPYC).", "Our DFT code, HSE06 single point (80 atoms, 2×2×2 k-mesh): 2.2 min on 32 vCPUs (AMD EPYC).", "Our DFT code, r²SCAN single point with band energies (80 atoms, 3×3×3 k-mesh, bands at 4 k-points): 12 s on 16 vCPUs (AMD EPYC).", "Our DFT code, r²SCAN DFPT Γ-point phonons, permittivity and Born charges with their ground state (80 atoms, 3×3×3 k-mesh, further k-points of its own for the field's response): 4.6 min on 16 vCPUs (AMD EPYC).", "pydefect, finite-size charge corrections, 18 runs: 2 to 4 s each on 4 vCPUs, summing to 48 s.", "Its runs, timed or not, include those on the perfect crystal, and the semilocal search for the defect's structures."]}}